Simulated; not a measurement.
{"formula": "Hf2Pd9Sn", "space_group": "P4/mmm", "property": "relaxed structure and formation energy", "method": {"name": "r²SCAN", "program": "dft", "known_error": "On alloys and other crystals with few anions or none in our tests, it missed measured formation enthalpies by 0.05 eV per atom and volumes by 1.5% on average. Its competing phases and elements may have used any of our builds. Put on one zero, their energies agreed within 0.13 meV per atom in nine of ten, but about one magnetic run in fifty ended in another state."}, "notes": ["A learned potential took the relaxation's first steps, and DFT finished it. No distortion of lower symmetry was looked for, except any that an order of spins or orbitals brings, so the crystal may be unstable against one.", "The values with spin–orbit coupling rest on a further run, with no atom moved. All the others leave it out.", "The hull is built from a list of measured and predicted phases of these elements, in the same method. Most of those were relaxed by a learned potential and then loosely by DFT, which in a few left the potential's cell as it was.", "In our tests the cohesive energies of 22 transition metals missed by 0.4 eV per atom on average, and a compound carries its elements' errors in proportion.", "The states at the Fermi level are averaged over about 0.1 eV.", "A label such as Pd1 counts that element's sites, in the structure's order.", "The formation energy is relative to hcp Hf, fcc Pd (ferromagnetic in r²SCAN, unlike the real metal; the moments lower that metal by about 10 meV per Pd atom) and grey Sn.", "Our list of phases has no other structure of this formula, so none was compared.", "r²SCAN puts grey tin, the reference for Sn, about 0.1 eV per atom too far below white tin, the metal (against the real difference in Mehl et al., arXiv:2010.07168). So a metal's formation energy can be about 0.1 eV too high for each Sn atom, as our fit to measured intermetallics also finds, with a wide scatter. That changes its energy above the hull only where elemental Sn is a competing phase."], "structure": {"cell": {"a": 3.985, "c": 11.98}, "sites": [["Hf", "2g", 0, 0, 0.3335], ["Pd", "1c", 0.5, 0.5, 0], ["Pd", "2e", 0, 0.5, 0.5], ["Pd", "2h", 0.5, 0.5, 0.3345], ["Pd", "4i", 0, 0.5, 0.1708], ["Sn", "1a", 0, 0, 0]], "relaxed_in": "r²SCAN", "before_relaxation": {"source": "a calculated one from the Alexandria database", "space_group": "P4/mmm", "cell": {"a": 4.018, "c": 12.084}, "sites": [["Hf", "2g", 0, 0, 0.3333], ["Pd", "1c", 0.5, 0.5, 0], ["Pd", "2e", 0, 0.5, 0.5], ["Pd", "2h", 0.5, 0.5, 0.3349], ["Pd", "4i", 0, 0.5, 0.1713], ["Sn", "1a", 0, 0, 0]]}}, "values": {"formation_energy_eV_per_atom": -0.762, "energy_above_hull_meV_per_atom": 0, "cohesive_energy_eV_per_atom": 5.17, "band_gap_eV": 0.0, "states_at_fermi_level_per_eV_per_atom": 0.16, "unenhanced_sommerfeld_coefficient_mJ_per_K2_per_mol_of_atoms": 0.38, "density_g_per_cm3": 12.51, "volume_Å3_per_atom": 15.85, "magnetic_order": "none", "formation_energy_with_spin_orbit_eV_per_atom": -0.76, "band_gap_with_spin_orbit_eV": 0.0, "states_at_fermi_level_with_spin_orbit_per_eV_per_atom": 0.17, "dimensions_of_bonding": 3, "is_polar": false, "nearest_neighbours_Å": {"Hf–Pd": 2.79, "Pd–Pd": 2.8, "Pd–Sn": 2.82}, "neighbours": {"Hf": "12 Pd (4 at 2.79 and 8 at 2.82 Å) [cuboctahedron]", "Pd1": "4 Sn at 2.82 Å and 8 Pd at 2.86 Å [cuboctahedron]", "Pd2": "8 Pd (4 at 2.81 and 4 at 2.82 Å) and 4 Hf at 2.82 Å [cuboctahedron]", "Pd3": "8 Pd (4 at 2.80 and 4 at 2.81 Å) and 4 Hf at 2.82 Å [cuboctahedron]", "Pd4": "2 Hf at 2.79 Å, 8 Pd (2 at 2.80, 4 at 2.82 and 2 at 2.86 Å) and 2 Sn at 2.86 Å [cuboctahedron]", "Sn": "12 Pd (4 at 2.82 and 8 at 2.86 Å) [cuboctahedron]"}, "shortest_distances_of_other_pairs_Å": {"Hf–Hf": 3.98, "Sn–Sn": 3.98, "Hf–Sn": 3.99}, "lowest_mixture_of_other_formulas": [{"formula": "HfPd6Sn", "space_group": "P4/mmm", "share_of_atoms": 0.667, "formation_energy_eV_per_atom": -0.699, "structure_is_from": "Alexandria"}, {"formula": "HfPd3", "space_group": "P6_3/mmc", "share_of_atoms": 0.333, "formation_energy_eV_per_atom": -0.881, "structure_is_from": "the Materials Project"}], "energy_above_that_mixture_meV_per_atom": -2}, "notes_on_the_results": {"notes": ["The relaxed crystal is itself among the listed phases, one from Alexandria.", "No lower state came from starting with parallel spins."]}, "run_times": {"relaxation_and_ground_state": ["The learned potential PET-MAD, first guess at the structure, which DFT may not use (12 atoms): 12 s on 4 vCPUs (Intel Xeon).", "r²SCAN single point, 5 runs (12 atoms): from 16 s (243 k-points, light settings) to 35 s (486 k-points) on 4 vCPUs (AMD EPYC), summing to 2.0 min.", "r²SCAN relaxation (12 atoms, 196 k-points, 4 steps): 11 s on 16 vCPUs (AMD EPYC).", "r²SCAN single point with band energies (12 atoms, 256 k-points, bands at 126 k-points): 13 s on 16 vCPUs (AMD EPYC).", "r²SCAN single point with density of states (12 atoms, 150 k-points, 1,200-point k-mesh for the density of states): 13 s on 16 vCPUs (AMD EPYC).", "r²SCAN+SOC single point with density of states (12 atoms, 150 k-points, 1,200-point k-mesh for the density of states): 40 s on 16 vCPUs (AMD EPYC).", "Together these used 30 vCPU-minutes."]}}